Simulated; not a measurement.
{"formula": "CaLaNi2", "space_group": "R3m", "property": "relaxed structure and formation energy", "method": {"name": "r²SCAN+rVV10", "program": "dft", "known_error": "On layered crystals in our tests, it missed measured formation enthalpies by 0.08 eV per atom and volumes by 1.9% on average. Its competing phases and elements may have used any of our builds. Put on one zero, their energies agreed within 0.13 meV per atom in nine of ten, but about one magnetic run in fifty ended in another state."}, "notes": ["A learned potential took the relaxation's first steps, and DFT finished it. No distortion of lower symmetry was looked for, except any that an order of spins or orbitals brings, so the crystal may be unstable against one.", "The hull is built from a list of measured and predicted phases of these elements, in the same method. Most of those were relaxed by a learned potential and then loosely by DFT, which in a few left the potential's cell as it was.", "In our tests the cohesive energies of 22 transition metals missed by 0.4 eV per atom on average, and a compound carries its elements' errors in proportion.", "The states at the Fermi level are averaged over about 0.1 eV.", "A label such as Ni1 counts that element's sites, in the structure's order.", "The formation energy is relative to fcc Ca, double hcp La and ferromagnetic fcc Ni."], "caution": "Some of these results are doubtful; see the notes after them.", "values": {"formation_energy_eV_per_atom": -0.153, "energy_above_hull_meV_per_atom": 53, "cohesive_energy_eV_per_atom": 4.22, "band_gap_eV": 0.0, "states_at_fermi_level_per_eV_per_atom": 0.7, "unenhanced_sommerfeld_coefficient_mJ_per_K2_per_mol_of_atoms": 1.64, "density_g_per_cm3": 4.83, "volume_Å3_per_atom": 25.48, "magnetic_order": "antiferromagnetic", "kind_of_order_is_decided_in_this_method": false, "net_moment_μB_per_formula_unit": 0.0, "dimensions_of_bonding": 2, "is_polar": true, "nearest_neighbours_Å": {"Ni–Ni": 2.32, "La–Ni": 2.92, "Ca–Ni": 3.02}, "neighbours": {"Ca": "6 Ni at 3.02 Å", "La": "6 Ni at 2.92 Å, 1 Ca at 3.71 Å and 6 La at 4.02 Å", "Ni1": "3 Ni at 2.32 Å, 3 La at 2.92 Å and 3 Ca at 3.02 Å", "Ni2": "3 Ni at 2.32 Å, 3 La at 2.92 Å and 3 Ca at 3.02 Å"}, "lowest_mixture_of_other_formulas": [{"formula": "La7Ni16", "space_group": "I-42m", "share_of_atoms": 0.523, "formation_energy_eV_per_atom": -0.277, "structure_is_from": "the Materials Project"}, {"formula": "Ca", "share_of_atoms": 0.25}, {"formula": "La2Ni3", "space_group": "Cmce", "share_of_atoms": 0.227, "formation_energy_eV_per_atom": -0.266, "structure_is_from": "the Materials Project"}], "energy_above_that_mixture_meV_per_atom": 53}, "structure": {"cell": {"a": 4.02, "c": 21.849}, "sites": [["Ca", "3a", 0, 0, 0], ["La", "3a", 0, 0, 0.1699], ["Ni", "3a", 0, 0, 0.4218], ["Ni", "3a", 0, 0, 0.7554]], "relaxed_in": "r²SCAN+rVV10", "before_relaxation": {"source": "a calculated one from the Alexandria database", "space_group": "R3m", "cell": {"a": 4.097, "c": 21.622}, "sites": [["Ca", "3a", 0, 0, 0], ["La", "3a", 0, 0, 0.1688], ["Ni", "3a", 0, 0, 0.4218], ["Ni", "3a", 0, 0, 0.7555]]}}, "notes_on_the_results": {"notes": ["The strongest bonds, judged by their lengths, form layers, and the shortest contact between those is Ca–La at 4.26 Å.", "Another structure of this formula, one from Alexandria in space group Amm2, lies 8 meV per atom above the crystal.", "The magnetic order is undecided, since the lowest states are too close to rank with confidence. DFT often gives a metal weak moments that the real one lacks, so this one's may not be real."]}, "run_times": {"relaxation_and_ground_state": ["The learned potential PET-OMat, first guess at the structure, which DFT may not use (4 atoms): 10 s on 4 vCPUs (AMD EPYC).", "r²SCAN+rVV10 single point, 5 runs: from 7 s (4 atoms, 392 k-points, light settings) to 25 s (8 atoms, 196 k-points, spin-polarised, light settings) on 4 vCPUs (AMD EPYC), summing to 86 s.", "r²SCAN+rVV10 single point, 5 runs (8 atoms, spin-polarised): from 13 s (196 k-points, light settings) to 59 s (1,323 k-points) on 16 vCPUs (AMD EPYC), summing to 2.1 min.", "r²SCAN+rVV10 relaxation, 2 runs (4 atoms, spin-polarised): 16 s (400 k-points, 5 steps) and 60 s (2,646 k-points, 4 steps) on 16 vCPUs (AMD EPYC).", "r²SCAN+rVV10 single point (4 atoms, 392 k-points, spin-polarised, light settings): 1.8 min on 4 vCPUs (AMD EPYC).", "r²SCAN+rVV10 single point with band energies (8 atoms, 1,323 k-points, bands at 111 k-points, spin-polarised): 83 s on 16 vCPUs (AMD EPYC).", "Together these used 89 vCPU-minutes."]}}